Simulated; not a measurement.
{"material": "amorphous SiO₂/largely crystalline HfO₂ with an oxide layer of 75% Nd and 25% In", "family": "dipole layers between amorphous silica and largely crystalline hafnia", "design": {"dopant": "In", "codopant": "Nd", "share": 75}, "added_cations_1e14_per_cm2": {"In": 1.81, "Nd": 5.44}, "method": "Learned potentials made this structure. NEP89 quenched the two films, and PET-MAD relaxed them, and then, with every mass set to 25 u, melted the middle of the stack at 5000 K, held it at 3200 K for 4.5 ps, cooled it to 1400 K in 9 ps and then to 100 K, and relaxed it. r²SCAN in our DFT code at 500 eV (PAW, Γ point, dipole correction) then relaxed it for up to 12 steps, towards 0.12 eV/Å. Atoms tagged 0 stayed where the potentials put them, and those tagged 2 moved as one body. The undoped stacks' and crystalline oxides' values were calculated beforehand in our DFT code, with the same PAW files. A threshold shift is the vacuum step of a blank, which is the same stack with a layer of HfO₂, less this stack's. The learned potential is poor for open 4f shells, so it melted La in place of Nd, and only the DFT relaxation tells the two apart. There Nd is trivalent, with its 4f electrons held in the core, so their levels are left out of the gap.", "check_against_measurements": "This method missed its check: for six elements, differences between mean shifts were 0.32 V off, where 0.25 was allowed and predicting no change gives 0.44. That supports a large change's direction, and not its size. The other quantities are unchecked. No measured shift was compared for In. No measured shift was compared for Nd.", "limits": "There is no silicon channel, gate metal or fixed charge, and the layer was put at the interface by hand. The potentials have no explicit long-range electrostatics. PET-MAD's energies favour large dipoles more than r²SCAN's do, so it probably exaggerates differences between layers. The slab's free faces can set its gap. The melt's height is fixed by an assumed volume for each oxide, which the added thickness mostly repeats.", "note": "This is one small glass. Its step scatters from glass to glass by 0.6 to 1.2 V, depending on the layer, so only the mean of many is a prediction. A state's shares are as our DFT code divides it among the atoms, and another division would give other shares.", "caution": "Some of these results are doubtful; see the notes after them.", "zero_of_the_shifts": "The blank only adds HfO₂ to HfO₂, which should shift nothing, yet its vacuum step lies 0.26 ± 0.05 V from that of the stack with no layer, for an unknown cause. So the zero of these shifts is unsure by about that much, and those from the blank were mostly more negative than the measured ones.", "threshold_shift_of_all_cells_V": {"mean": -0.506, "standard_error": 0.07, "cells": 128, "mean_from_the_stack_with_no_layer": -0.242}, "r2SCAN": {"vacuum_step_hafnia_less_silica_eV": -1.094, "slab_gap_eV": 3.898, "highest_filled_state_shares": {"O": 0.95, "Si": 0.0, "Hf": 0.04, "Nd": 0.01, "In": 0.0}, "lowest_empty_state_shares": {"O": 0.58, "Si": 0.02, "Hf": 0.05, "Nd": 0.14, "In": 0.22}, "threshold_shift_V": -0.83, "largest_force_left_eV_per_angstrom": 0.11, "dopants": {"In": {"effective_coordination_number": 4.76, "oxygen_bond_angstrom": 2.115, "share_of_its_oxygens_on_Si": 0.12, "share_of_its_oxygens_on_Hf": 0.62}, "Nd": {"effective_coordination_number": 4.69, "oxygen_bond_angstrom": 2.359, "share_of_its_oxygens_on_Si": 0.55, "share_of_its_oxygens_on_Hf": 0.35}}, "Si_O_Si_bridges": 42, "oxygens_on_one_Si": 12, "O_O_bonds": 0}, "structure_from_the_learned_potentials": {"cell_angstrom": [10.5, 10.5, 29.0], "elements": "O O O O O Si O Si O O O O Si O Si O Si O Si O O O O Si O Si Si Si O Si O O O Si O Si Si O Si Si O O Si O O Si O Si O O O O O O O Si Si O O O O Si O O O O O O Si O O Si O O O O Hf O Hf Hf Hf Hf O O O O O O O Hf O O O O O O Hf O Hf Hf O O O O O O Hf O O O O Hf O Hf O O O Hf O Hf O O O O Hf O O O O O Hf Hf Hf O O Hf Hf O O Hf O Hf Hf Hf Nd O Nd O In Nd Nd O O O O Nd O O O O O In Nd O", "tags": "11101000101010011001111111101001000111111101001000110011101000000100001011211122222121222121112122121111212211212121222222112212221211111211211211111111111111111111", "positions_angstrom": [[3.652, 2.123, 9.725], [2.245, 7.806, 9.805], [3.854, 7.291, 14.486], [7.817, 4.798, 7.874], [10.484, 2.795, 12.695], [1.522, 1.25, 6.124], [5.402, 3.393, 7.617], [4.64, 0.647, 6.255], [5.828, 9.435, 14.723], [2.52, 8.545, 5.303], [4.2, 4.564, 9.704], [1.077, 5.396, 6.604], [4.362, 0.722, 9.336], [9.558, 6.74, 7.835], [8.636, 4.002, 6.718], [9.464, 0.768, 8.783], [2.259, 0.189, 12.492], [3.071, 0.876, 6.009], [10.462, 2.067, 8.477], [5.774, 1.081, 16.146], [2.092, 9.111, 12.125], [7.478, 6.883, 9.333], [2.543, 6.42, 16.445], [9.623, 6.271, 11.611], [1.572, 1.058, 11.326], [1.244, 8.343, 10.956], [5.259, 1.214, 12.074], [1.106, 8.886, 6.021], [9.601, 5.424, 12.949], [4.436, 5.568, 5.622], [0.708, 10.421, 5.561], [0.257, 2.729, 9.92], [4.964, 9.688, 5.621], [10.241, 6.297, 6.416], [1.336, 2.779, 5.518], [6.603, 0.38, 14.902], [3.939, 6.071, 15.617], [3.833, 0.654, 12.683], [3.889, 3.363, 10.784], [9.342, 10.308, 10.082], [6.006, 8.065, 11.271], [9.421, 5.429, 10.191], [2.011, 4.146, 6.15], [0.092, 9.267, 10.296], [1.316, 8.785, 7.647], [4.153, 4.334, 8.102], [2.769, 3.716, 11.843], [5.995, 3.208, 6.093], [0.04, 7.7, 5.638], [4.352, 5.691, 7.243], [0.572, 7.069, 11.718], [9.426, 0.878, 11.328], [7.597, 3.036, 5.987], [9.241, 5.176, 5.749], [3.172, 10.117, 9.308], [0.206, 1.943, 11.373], [7.402, 7.983, 10.524], [9.753, 3.099, 7.459], [7.993, 9.432, 10.043], [5.626, 4.54, 5.228], [3.855, 8.33, 7.542], [4.02, 8.399, 5.912], [4.667, 7.1, 5.176], [5.421, 1.825, 5.489], [1.115, 1.322, 7.668], [5.412, 0.478, 10.602], [2.792, 3.655, 7.503], [5.012, 0.698, 7.839], [2.661, 8.774, 8.565], [3.067, 4.83, 5.108], [3.91, 4.626, 14.942], [8.626, 5.834, 8.804], [3.974, 2.594, 18.167], [3.942, 0.078, 18.123], [2.202, 1.969, 23.89], [9.168, 5.52, 20.132], [3.952, 9.349, 19.751], [5.673, 0.254, 20.105], [7.452, 8.367, 23.463], [2.2, 5.78, 22.368], [0.451, 8.368, 23.466], [0.452, 3.116, 23.466], [7.452, 6.894, 22.075], [9.212, 0.241, 20.288], [0.451, 9.618, 21.881], [2.191, 0.245, 20.097], [0.452, 1.645, 22.076], [5.702, 7.222, 23.89], [0.452, 4.368, 21.883], [5.648, 6.721, 18.544], [9.199, 9.661, 23.837], [5.651, 8.195, 19.996], [3.952, 5.438, 18.45], [2.23, 8.206, 19.964], [9.2, 1.969, 23.889], [0.496, 5.332, 18.231], [3.952, 8.367, 23.467], [7.45, 1.644, 22.075], [5.758, 1.454, 18.306], [5.701, 5.78, 22.368], [5.71, 2.934, 19.913], [2.111, 5.485, 20.235], [5.794, 5.488, 20.219], [0.465, 7.861, 18.199], [2.201, 7.22, 23.892], [9.21, 8.252, 19.963], [5.7, 0.531, 22.365], [9.201, 7.22, 23.891], [3.953, 8.001, 18.088], [6.963, 5.433, 13.979], [3.949, 4.366, 21.884], [0.467, 9.315, 19.732], [7.451, 9.618, 21.88], [2.228, 6.7, 18.52], [3.949, 9.617, 21.882], [0.245, 0.151, 18.176], [2.199, 9.662, 23.84], [2.2, 0.532, 22.366], [0.452, 6.895, 22.076], [9.201, 0.532, 22.364], [5.701, 1.971, 23.89], [5.7, 4.412, 23.842], [7.428, 7.828, 18.225], [9.202, 2.959, 20.092], [7.451, 3.116, 23.466], [3.951, 1.644, 22.077], [7.494, 2.634, 18.203], [3.951, 6.893, 22.079], [7.449, 4.367, 21.882], [2.198, 4.411, 23.843], [7.409, 4.063, 19.757], [9.202, 5.781, 22.367], [7.419, 9.289, 19.755], [1.271, 8.816, 15.405], [7.538, 0.137, 18.274], [2.271, 1.446, 18.334], [3.945, 3.977, 19.765], [9.201, 4.41, 23.839], [2.113, 2.95, 19.822], [9.114, 1.461, 18.71], [5.702, 9.662, 23.839], [0.443, 4.075, 19.819], [9.208, 6.785, 18.477], [3.951, 3.116, 23.467], [0.083, 0.151, 15.622], [5.422, 6.349, 16.383], [8.317, 3.486, 13.373], [8.212, 0.382, 15.014], [7.346, 5.334, 15.988], [0.815, 6.733, 14.662], [2.485, 3.084, 14.032], [2.16, 1.051, 16.374], [1.602, 0.62, 13.873], [0.992, 4.454, 15.001], [9.304, 6.243, 16.359], [3.586, 9.523, 15.95], [8.458, 7.422, 11.688], [7.357, 5.323, 18.123], [0.212, 2.686, 17.962], [6.328, 1.136, 13.315], [5.19, 2.823, 11.712], [10.249, 4.208, 16.566], [5.962, 7.454, 13.437], [8.532, 3.57, 15.582]]}, "structure_after_r2SCAN": {"cell_angstrom": [10.5, 10.5, 29.0], "elements": "O O O O O Si O Si O O O O Si O Si O Si O Si O O O O Si O Si Si Si O Si O O O Si O Si Si O Si Si O O Si O O Si O Si O O O O O O O Si Si O O O O Si O O O O O O Si O O Si O O O O Hf O Hf Hf Hf Hf O O O O O O O Hf O O O O O O Hf O Hf Hf O O O O O O Hf O O O O Hf O Hf O O O Hf O Hf O O O O Hf O O O O O Hf Hf Hf O O Hf Hf O O Hf O Hf Hf Hf Nd O Nd O In Nd Nd O O O O Nd O O O O O In Nd O", "tags": "11101000101010011001111111101001000111111101001000110011101000000100001011211122222121222121112122121111212211212121222222112212221211111211211211111111111111111111", "positions_angstrom": [[3.634, 2.106, 9.691], [2.223, 7.737, 9.744], [3.555, 7.142, 14.139], [7.817, 4.798, 7.874], [10.309, 2.728, 12.635], [1.522, 1.25, 6.124], [5.402, 3.393, 7.617], [4.64, 0.647, 6.255], [5.599, 9.259, 14.417], [2.52, 8.545, 5.303], [4.185, 4.548, 9.708], [1.077, 5.396, 6.604], [4.343, 0.709, 9.31], [9.558, 6.74, 7.835], [8.636, 4.002, 6.718], [9.472, 0.752, 8.726], [2.196, 0.161, 12.276], [3.071, 0.876, 6.009], [10.462, 2.067, 8.477], [5.44, 0.866, 15.835], [2.11, 9.082, 11.949], [7.449, 6.862, 9.273], [2.228, 6.248, 16.069], [9.528, 6.297, 11.565], [1.479, 1.044, 11.141], [1.198, 8.274, 10.876], [5.209, 1.177, 11.984], [1.106, 8.886, 6.021], [9.435, 5.415, 12.873], [4.436, 5.568, 5.622], [0.708, 10.421, 5.561], [0.143, 2.764, 9.913], [4.964, 9.688, 5.621], [10.241, 6.297, 6.416], [1.336, 2.779, 5.518], [6.408, 0.169, 14.704], [3.63, 5.922, 15.256], [3.747, 0.66, 12.54], [3.858, 3.329, 10.77], [9.311, 10.254, 9.987], [5.908, 8.09, 11.078], [9.376, 5.402, 10.187], [2.011, 4.146, 6.15], [0.036, 9.185, 10.217], [1.316, 8.785, 7.647], [4.153, 4.334, 8.102], [2.718, 3.594, 11.817], [5.995, 3.208, 6.093], [0.04, 7.7, 5.638], [4.352, 5.691, 7.243], [0.499, 7.046, 11.697], [9.354, 0.796, 11.255], [7.597, 3.036, 5.987], [9.241, 5.176, 5.749], [3.151, 10.109, 9.311], [0.101, 1.897, 11.315], [7.341, 7.999, 10.419], [9.753, 3.099, 7.459], [7.943, 9.421, 9.891], [5.626, 4.54, 5.228], [3.855, 8.33, 7.542], [4.02, 8.399, 5.912], [4.667, 7.1, 5.176], [5.421, 1.825, 5.489], [1.115, 1.322, 7.668], [5.415, 0.449, 10.531], [2.792, 3.655, 7.503], [5.012, 0.698, 7.839], [2.661, 8.774, 8.565], [3.067, 4.83, 5.108], [3.701, 4.444, 14.687], [8.626, 5.834, 8.804], [3.609, 2.417, 17.779], [3.53, -0.105, 17.703], [1.809, 1.726, 23.459], [8.789, 5.287, 19.712], [3.564, 9.144, 19.326], [5.26, 0.032, 19.701], [7.059, 8.124, 23.032], [1.807, 5.537, 21.937], [0.058, 8.125, 23.034], [0.059, 2.873, 23.034], [7.059, 6.65, 21.644], [8.849, 0.01, 19.841], [0.058, 9.375, 21.45], [1.795, 0.022, 19.687], [0.059, 1.402, 21.644], [5.31, 6.978, 23.458], [0.059, 4.125, 21.451], [5.276, 6.534, 18.146], [8.806, 9.418, 23.405], [5.264, 7.983, 19.596], [3.588, 5.254, 18.037], [1.853, 7.988, 19.548], [8.808, 1.726, 23.458], [0.107, 5.124, 17.806], [3.559, 8.123, 23.035], [7.058, 1.401, 21.644], [5.377, 1.258, 17.94], [5.308, 5.537, 21.936], [5.339, 2.724, 19.521], [1.726, 5.26, 19.806], [5.418, 5.264, 19.792], [0.091, 7.646, 17.774], [1.808, 6.977, 23.46], [8.838, 8.028, 19.546], [5.308, 0.288, 21.934], [8.808, 6.976, 23.459], [3.591, 7.826, 17.662], [6.689, 5.356, 13.544], [3.556, 4.123, 21.453], [0.09, 9.102, 19.295], [7.058, 9.374, 21.448], [1.854, 6.496, 18.121], [3.556, 9.373, 21.451], [-0.103, -0.054, 17.719], [1.806, 9.418, 23.408], [1.808, 0.288, 21.935], [0.059, 6.651, 21.645], [8.808, 0.289, 21.933], [5.308, 1.728, 23.459], [5.308, 4.169, 23.41], [7.053, 7.631, 17.818], [8.814, 2.718, 19.665], [7.058, 2.873, 23.034], [3.559, 1.401, 21.645], [7.111, 2.435, 17.779], [3.558, 6.65, 21.648], [7.056, 4.124, 21.451], [1.805, 4.168, 23.411], [7.035, 3.842, 19.332], [8.809, 5.538, 21.935], [7.038, 9.064, 19.341], [1.08, 8.704, 15.14], [7.122, -0.067, 17.902], [1.9, 1.278, 17.95], [3.575, 3.784, 19.345], [8.808, 4.167, 23.408], [1.729, 2.747, 19.41], [8.719, 1.236, 18.27], [5.309, 9.419, 23.407], [0.045, 3.854, 19.392], [8.828, 6.578, 18.077], [3.558, 2.873, 23.035], [-0.132, 0.014, 15.261], [5.112, 6.242, 16.002], [8.045, 3.511, 12.958], [7.995, 0.1, 14.966], [6.967, 5.179, 15.576], [0.407, 6.586, 14.579], [2.205, 2.916, 13.97], [1.835, 1.097, 15.976], [1.449, 0.513, 13.618], [0.755, 4.323, 14.822], [8.934, 6.091, 15.951], [3.304, 9.376, 15.57], [8.395, 7.468, 11.601], [7.006, 5.122, 17.704], [-0.186, 2.477, 17.563], [6.288, 1.028, 13.186], [5.212, 2.793, 11.635], [9.826, 3.971, 16.169], [5.611, 7.33, 13.139], [8.124, 3.414, 15.143]]}, "notes_on_the_results": {"known_limit": "Where our DFT code holds a lanthanide's 4f shell in the core, it uses pslibrary's PAW files with an added f projector. That projector was set by agreement with VASP, so a repeat in VASP isn't wholly independent. "}, "run_times": ["melt and quench of 2 cells with the learned potential PET-MAD, 64 runs (164 atoms): 2,383 to 6,488 s each on 4 vCPUs (AMD EPYC, Intel Xeon).", "r²SCAN relaxation in our DFT code, 128 runs (164 atoms): 178 to 1,226 s each on 16 vCPUs (AMD EPYC, Intel Xeon).", "HSE06 single point in our DFT code, 4 runs (164 atoms): 500 to 1,017 s each on 16 vCPUs (AMD EPYC, Intel Xeon)."]}